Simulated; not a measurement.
{"formula": "Ga2O3", "crystal": "β-Ga2O3", "space_group": "C2/m", "property": "how much a point defect lowers the lattice thermal conductivity", "of": {"defect": "Au on Ga's site", "site": "4i (0.3412, 0, 0.1853)", "charge": 0, "unpaired_electrons": 0, "guest's_distance_from_that_site_in_r²SCAN_Å": 0.05, "masses_amu": {"Au": 197.0, "Ga": 69.7}, "1e20_per_cm3_as_percent_of_the_atoms": 0.11}, "series": ["Defects on Ga's site in β-Ga2O3, at a charge of 0, as scatterers of heat", "Au on Ga's site in β-Ga2O3, at each charge, as a scatterer of heat", "Au on Ga's site in different crystals, at a charge of 0, as a scatterer of heat"], "method": {"programs": "VASP 6.6.1 for the forces, phono3py 4.13 for three-phonon scattering and the Boltzmann equation, FourPhonon 1.3 for four-phonon scattering, and our own scripts for the sum over the three lowest branches, isotope scattering (by Tamura's formula), relaxations, force constants and T-matrix", "steps": ["The defect's spin and starting structure were taken from a separate search of ours in VASP, among several structures. By that search's energies in r²SCAN, set against HSE06's band edges, this is its stable charge for Fermi levels from 2.26 to 3.27 eV above the valence-band top, in a gap of 4.2 eV.", "It was relaxed in r²SCAN in supercells of 90 and 160 sites, and from r²SCAN's structure in HSE06 and in PBEsol in 90, each at that method's own lattice constants. Its distances and stretching constants are given for the large supercell in r²SCAN, and for the small one in the other two.", "In each of those, force constants were calculated for the guest and its first neighbours, and for any far-moved or spin-bearing atoms and their neighbours, by moves of ±0.02 Å, with symmetry used for equivalent atoms. In r²SCAN's small supercell that was done for the nearest 17 atoms, out to about the second neighbours, and every method takes the outer ones' part from there. HSE06 and PBEsol take the change from the small supercell to the large one from r²SCAN. Further out, to about 9 Å, the change in the force constants comes from the defect's strain and the pure crystal's third-order constants.", "Each phonon's rate of scattering is the T-matrix's, which holds to all orders for one defect in an endless crystal (after Mingo and others, 2010). It's averaged over the defect's orientations, multiplied by the concentration, and added to the phonon's other rates. A rate that is given for a frequency is a weighted mean over the phonons within about 12% of it, each scaled to it as the fourth power (or within about 20% and as the square, for the pure crystal's). So near a sharp resonance it can be far from the rate at that very frequency. Mass and bonds interfere, so their separate parts don't add up to the whole. A resonance here is a frequency at which one scattering channel's phase shift rises through an odd multiple of π/2, where that channel scatters as strongly as it can. It may be sharp or very broad, and is counted only if the shift goes on by at least 0.1π before it falls back. The shifts are found with the crystal's spectrum smoothed over about 0.2% of its highest frequency, so a resonance that needs a sharper feature of that spectrum, such as a flat band's edge, isn't counted. In 200 tests on coarser grids of frequencies and wavevectors, 96% gave the same result within 3%. In the others the lowest resonance moved by up to 60%, or was found on only one grid.", "The pure crystal was relaxed in each method, at 0 K and with no thermal expansion. HSE06's was relaxed in r²SCAN with the hybrid's change in the forces and stress added, as found in a supercell of 90 atoms.", "Its harmonic force constants come from moving each atom by ±0.02 Å, in r²SCAN in a supercell of 160 atoms. HSE06's and PBEsol's are those, plus the method's own difference from r²SCAN in 90 atoms. Each supercell has one k-point, away from Γ, and a cutoff of 420 eV. The dipoles' long-range part has VASP's Born charges in PBEsol, and the electronic permittivity in r²SCAN from our DFT code. It's multiplied by 1.05 in HSE06 and 0.91 in PBEsol, as fitted to their distant force constants.", "Its third- and fourth-order constants were fitted to the forces in small, randomly shaken supercells, in r²SCAN and in PBEsol. HSE06 has no fit of its own. It takes r²SCAN's, with the third order multiplied by 0.99, the ratio of the two methods' cubic forces in one shaken supercell.", "The conductivity is the lattice's alone, with three-phonon, four-phonon and natural isotope scattering, and is a mean over directions unless one is named. Relaxation times were summed over a mesh of 2,990 wavevectors, except in the three lowest branches, which our own script summed over 6,000 distinct ones that crowd towards Γ. There the three- and four-phonon rates are interpolated, with the three-phonon ones near Γ calculated on meshes two and four times as fine. For longer waves than were calculated, both are taken to fall as the square of the frequency. What the full solution of the Boltzmann equation adds to the relaxation times' result was taken from a mesh of 126 wavevectors, and the tunnelling between branches was added."], "known_error": "This method missed our pass mark against measurements at 300 K. For 11 impurities that give few free carriers, r²SCAN's added thermal resistivity is typically off by a factor of 1.6, either way, where the mark was 1.5. The worst three are off by 2.5 to 3, and the conductivity itself typically by 22%. Of 21 pairs of their samples that differ clearly, 15 are in the right order. A twelfth impurity gave no result. No oxide is in that check. The change in the force constants is cut off beyond the nearest atoms, in every method alike. Against r²SCAN's own forces for a frozen sound wave, on ten dopants, that put the bonds' part of the scattering off by about 10% in the middle of the acoustic band, and by a typical factor of 1.5 (2.7 at worst) at the lowest frequencies tested, either way. Against published calculations of 12 defects, r²SCAN's added resistivity is within 40% for nine. For three shallow dopants it's about two to four times smaller than theirs, which we haven't explained."}, "results": {"r²SCAN": {"mean_conductivity_at_300_K_W_per_m_K": {"pure": 19.0, "1e17 per cm³": 19.0, "1e18 per cm³": 19.0, "1e19 per cm³": 18.4, "1e20 per cm³": 15.0, "1e21 per cm³": 8.23}, "defects_per_cm3_that_lower_it_by": {"a tenth": 3.6e+19, "half": 6.4e+20}, "with_1e20_defects_per_cm3": {"fall_at_300_K_percent": 21, "added_thermal_resistivity_at_300_K_m_K_per_kW": 14, "conductivity_at_300_K_with_part_of_the_scattering_W_per_m_K": {"the change of mass alone": 15.8, "the change of the bonds alone": 17.1}, "other_conductivities_W_per_m_K": {"along a, at 300 K": {"pure": 14.1, "with_defects": 11.5}, "along b, at 300 K": {"pure": 24.5, "with_defects": 18.9}, "across a and b, at 300 K": {"pure": 18.6, "with_defects": 14.7}, "at 200 K": {"pure": 32.5, "with_defects": 22.6}, "at 400 K": {"pure": 13.6, "with_defects": 11.4}, "at 600 K": {"pure": 8.71, "with_defects": 7.79}, "with boundaries that limit free paths to 20 nm, at 300 K": {"pure": 6.17, "with_defects": 5.25}, "with boundaries that limit free paths to 100 nm, at 300 K": {"pure": 10.2, "with_defects": 8.0}, "with boundaries that limit free paths to 1000 nm, at 300 K": {"pure": 15.0, "with_defects": 11.4}}, "below_which_half_of_the_heat_is_carried_by_relaxation_times_at_300_K": {"frequency_THz": {"pure": 2.3}, "free_path_nm": {"pure": 79}}, "mean_scattering_rates_of_phonons_at_300_K_per_ns": {"1 THz": {"by_the_defects": 0.6, "by_their_mass_alone": 0.32, "by_their_bonds_alone": 0.23, "in_the_pure_crystal": 16}, "1.5 THz": {"by_the_defects": 3.7, "by_their_mass_alone": 2.2, "by_their_bonds_alone": 1.0, "in_the_pure_crystal": 36}, "2 THz": {"by_the_defects": 18, "by_their_mass_alone": 13, "by_their_bonds_alone": 4.0, "in_the_pure_crystal": 63}, "3 THz": {"by_the_defects": 100, "by_their_mass_alone": 95, "by_their_bonds_alone": 23, "in_the_pure_crystal": 130}, "4 THz": {"by_the_defects": 82, "by_their_mass_alone": 53, "by_their_bonds_alone": 55, "in_the_pure_crystal": 210}, "6 THz": {"by_the_defects": 78, "by_their_mass_alone": 28, "by_their_bonds_alone": 66, "in_the_pure_crystal": 320}}}, "lowest_resonance": {"frequency_THz": 3.1}, "the_guest's_neighbours": [{"to": "1 O", "distance_Å": 2.0, "stretching_constant_eV_per_Å2": 14.5}, {"to": "1 O", "distance_Å": 2.02, "stretching_constant_eV_per_Å2": 13.6}, {"to": "1 O", "distance_Å": 2.02, "stretching_constant_eV_per_Å2": 12.5}, {"to": "1 O", "distance_Å": 2.06, "stretching_constant_eV_per_Å2": 10.6}, {"to": "1 O", "distance_Å": 2.46, "stretching_constant_eV_per_Å2": 2.7}, {"to": "1 O", "distance_Å": 2.49, "stretching_constant_eV_per_Å2": 2.9}], "Ga's_neighbours_in_the_pure_crystal": [{"to": "3 O", "distance_Å": 1.95, "stretching_constant_eV_per_Å2": 6.1}, {"to": "1 O", "distance_Å": 2.01, "stretching_constant_eV_per_Å2": 3.3}, {"to": "2 O", "distance_Å": 2.08, "stretching_constant_eV_per_Å2": 1.2}], "principal_stiffnesses_against_moving_that_atom_alone_eV_per_Å2": {"Au": [15.9, 36.4, 38.2], "Ga in the pure crystal": [13.7, 18.4, 19.8]}}, "HSE06": {"mean_conductivity_at_300_K_W_per_m_K": {"pure": 16.4, "1e17 per cm³": 16.4, "1e18 per cm³": 16.4, "1e19 per cm³": 16.0, "1e20 per cm³": 13.6, "1e21 per cm³": 7.8}, "defects_per_cm3_that_lower_it_by": {"a tenth": 4.8e+19, "half": 8.5e+20}, "with_1e20_defects_per_cm3": {"fall_at_300_K_percent": 17, "added_thermal_resistivity_at_300_K_m_K_per_kW": 13, "conductivity_at_300_K_with_part_of_the_scattering_W_per_m_K": {"the change of mass alone": 13.9, "the change of the bonds alone": 15.1}, "other_conductivities_W_per_m_K": {"along a, at 300 K": {"pure": 12.1, "with_defects": 10.3}, "along b, at 300 K": {"pure": 20.9, "with_defects": 16.9}, "across a and b, at 300 K": {"pure": 16.3, "with_defects": 13.5}, "at 200 K": {"pure": 27.7, "with_defects": 20.5}, "at 400 K": {"pure": 11.8, "with_defects": 10.3}, "at 600 K": {"pure": 7.61, "with_defects": 6.99}, "with boundaries that limit free paths to 20 nm, at 300 K": {"pure": 5.65, "with_defects": 4.94}, "with boundaries that limit free paths to 100 nm, at 300 K": {"pure": 9.04, "with_defects": 7.44}, "with boundaries that limit free paths to 1000 nm, at 300 K": {"pure": 13.1, "with_defects": 10.5}}, "below_which_half_of_the_heat_is_carried_by_relaxation_times_at_300_K": {"frequency_THz": {"pure": 2.2}, "free_path_nm": {"pure": 74}}, "mean_scattering_rates_of_phonons_at_300_K_per_ns": {"1 THz": {"by_the_defects": 0.54, "by_their_mass_alone": 0.32, "by_their_bonds_alone": 0.2, "in_the_pure_crystal": 21}, "1.5 THz": {"by_the_defects": 3.2, "by_their_mass_alone": 2.2, "by_their_bonds_alone": 0.96, "in_the_pure_crystal": 47}, "2 THz": {"by_the_defects": 14, "by_their_mass_alone": 14, "by_their_bonds_alone": 4.0, "in_the_pure_crystal": 82}, "3 THz": {"by_the_defects": 89, "by_their_mass_alone": 100, "by_their_bonds_alone": 20, "in_the_pure_crystal": 160}, "4 THz": {"by_the_defects": 84, "by_their_mass_alone": 55, "by_their_bonds_alone": 56, "in_the_pure_crystal": 280}, "6 THz": {"by_the_defects": 74, "by_their_mass_alone": 28, "by_their_bonds_alone": 63, "in_the_pure_crystal": 380}}}, "lowest_resonance": {"frequency_THz": 3.2}, "the_guest's_neighbours": [{"to": "2 O", "distance_Å": 1.99, "stretching_constant_eV_per_Å2": 15.1}, {"to": "1 O", "distance_Å": 2.01, "stretching_constant_eV_per_Å2": 13.4}, {"to": "1 O", "distance_Å": 2.03, "stretching_constant_eV_per_Å2": 12.0}, {"to": "1 O", "distance_Å": 2.45, "stretching_constant_eV_per_Å2": 2.6}, {"to": "1 O", "distance_Å": 2.5, "stretching_constant_eV_per_Å2": 2.6}], "Ga's_neighbours_in_the_pure_crystal": [{"to": "2 O", "distance_Å": 1.94, "stretching_constant_eV_per_Å2": 5.8}, {"to": "1 O", "distance_Å": 1.94, "stretching_constant_eV_per_Å2": 5.4}, {"to": "1 O", "distance_Å": 2.01, "stretching_constant_eV_per_Å2": 3.1}, {"to": "2 O", "distance_Å": 2.08, "stretching_constant_eV_per_Å2": 0.8}], "principal_stiffnesses_against_moving_that_atom_alone_eV_per_Å2": {"Au": [16.8, 39.2, 40.7], "Ga in the pure crystal": [13.3, 17.4, 19.4]}}, "PBEsol": {"mean_conductivity_at_300_K_W_per_m_K": {"pure": 17.2, "1e17 per cm³": 17.2, "1e18 per cm³": 17.2, "1e19 per cm³": 16.7, "1e20 per cm³": 13.8, "1e21 per cm³": 7.6}, "defects_per_cm3_that_lower_it_by": {"a tenth": 4e+19, "half": 6.8e+20}, "with_1e20_defects_per_cm3": {"fall_at_300_K_percent": 20, "added_thermal_resistivity_at_300_K_m_K_per_kW": 14, "conductivity_at_300_K_with_part_of_the_scattering_W_per_m_K": {"the change of mass alone": 14.4, "the change of the bonds alone": 15.6}, "other_conductivities_W_per_m_K": {"along a, at 300 K": {"pure": 12.5, "with_defects": 10.4}, "along b, at 300 K": {"pure": 22.4, "with_defects": 17.5}, "across a and b, at 300 K": {"pure": 16.8, "with_defects": 13.5}, "at 200 K": {"pure": 29.1, "with_defects": 20.7}, "at 400 K": {"pure": 12.3, "with_defects": 10.5}, "at 600 K": {"pure": 7.93, "with_defects": 7.15}, "with boundaries that limit free paths to 20 nm, at 300 K": {"pure": 5.83, "with_defects": 5.0}, "with boundaries that limit free paths to 100 nm, at 300 K": {"pure": 9.48, "with_defects": 7.57}, "with boundaries that limit free paths to 1000 nm, at 300 K": {"pure": 13.8, "with_defects": 10.7}}, "below_which_half_of_the_heat_is_carried_by_relaxation_times_at_300_K": {"frequency_THz": {"pure": 2.2}, "free_path_nm": {"pure": 72}}, "mean_scattering_rates_of_phonons_at_300_K_per_ns": {"1 THz": {"by_the_defects": 0.72, "by_their_mass_alone": 0.38, "by_their_bonds_alone": 0.29, "in_the_pure_crystal": 18}, "1.5 THz": {"by_the_defects": 4.4, "by_their_mass_alone": 2.8, "by_their_bonds_alone": 1.3, "in_the_pure_crystal": 40}, "2 THz": {"by_the_defects": 22, "by_their_mass_alone": 18, "by_their_bonds_alone": 5.1, "in_the_pure_crystal": 70}, "3 THz": {"by_the_defects": 100, "by_their_mass_alone": 83, "by_their_bonds_alone": 30, "in_the_pure_crystal": 140}, "4 THz": {"by_the_defects": 74, "by_their_mass_alone": 48, "by_their_bonds_alone": 51, "in_the_pure_crystal": 230}, "6 THz": {"by_the_defects": 75, "by_their_mass_alone": 23, "by_their_bonds_alone": 65, "in_the_pure_crystal": 350}}}, "lowest_resonance": {"frequency_THz": 3.0}, "the_guest's_neighbours": [{"to": "2 O", "distance_Å": 2.0, "stretching_constant_eV_per_Å2": 14.3}, {"to": "1 O", "distance_Å": 2.02, "stretching_constant_eV_per_Å2": 12.6}, {"to": "1 O", "distance_Å": 2.04, "stretching_constant_eV_per_Å2": 11.3}, {"to": "1 O", "distance_Å": 2.46, "stretching_constant_eV_per_Å2": 2.4}, {"to": "1 O", "distance_Å": 2.5, "stretching_constant_eV_per_Å2": 2.5}], "Ga's_neighbours_in_the_pure_crystal": [{"to": "3 O", "distance_Å": 1.95, "stretching_constant_eV_per_Å2": 5.7}, {"to": "1 O", "distance_Å": 2.02, "stretching_constant_eV_per_Å2": 3.2}, {"to": "2 O", "distance_Å": 2.08, "stretching_constant_eV_per_Å2": 1.2}], "principal_stiffnesses_against_moving_that_atom_alone_eV_per_Å2": {"Au": [15.0, 36.1, 38.1], "Ga in the pure crystal": [12.6, 16.7, 18.4]}}}, "agreement": "At 300 K, 1e20 of these defects per cm³ lower the mean conductivity by 21% in r²SCAN, 17% in HSE06 and 20% in PBEsol. So the methods agree closely on the added resistivity, whose largest value is 1.12 times the smallest. Beside that of the Ga that it replaces, the guest's mean stiffness is 75% higher in r²SCAN, 93% higher in HSE06 and 87% higher in PBEsol. In every method the change of mass alone scatters more than that of the bonds. The lowest resonance is at 3.1 THz in r²SCAN, 3.2 THz in HSE06 and 3.0 THz in PBEsol.", "structure": {"host": {"cell_in_Å": {"r²SCAN": {"a": 12.276, "b": 3.047, "c": 5.822, "β": 103.8}, "HSE06": {"a": 12.285, "b": 3.042, "c": 5.807, "β": 103.736}, "PBEsol": {"a": 12.273, "b": 3.049, "c": 5.811, "β": 103.733}}, "sites_in_r²SCAN": [["Ga", "4i", 0.0907, 0.0, 0.295], ["Ga", "4i", 0.3412, 0.0, 0.1853], ["O", "4i", 0.1647, 0.0, 0.6094], ["O", "4i", 0.1733, 0.0, 0.0629], ["O", "4i", 0.4963, 0.0, 0.7561]], "starting_structure": "a measured one from the Crystallography Open Database"}, "the_guest's_place_in_r²SCAN_as_fractions_of_the_cell": [0.343, 0.991, 0.179], "nearby_atoms_in_r²SCAN_in_Å_from_the_guest_with_x_along_a_and_y_in_the_plane_of_a_and_b": [["Au", 0.0, 0.0, 0.0], ["O", 1.95, 0.0, 0.45], ["O", -1.92, 0.04, -0.65], ["O", -0.36, 1.6, 1.17], ["O", 0.14, -1.55, -1.34], ["O", -0.67, -1.91, 1.39], ["O", 0.11, 1.91, -1.6], ["Ga", -0.01, 3.11, -0.06], ["Ga", -0.07, -3.11, 0.1], ["Ga", -1.78, -1.51, -2.08], ["Ga", -1.73, 1.63, -2.13], ["Ga", -3.26, 0.02, 0.69], ["Ga", 0.09, 1.51, 2.98], ["Ga", 2.92, -1.56, 0.69], ["Ga", 2.91, 1.57, 0.67], ["O", 2.44, 0.06, -2.34], ["O", 1.06, -0.04, 3.22], ["Ga", 0.06, -1.59, 3.0]]}, "notes": {"on all the methods": ["These values are for this defect alone, spread at random, with no clusters or precipitates. The higher concentrations may be far more than the crystal can dissolve.", "Spin–orbit coupling is left out.", "In r²SCAN, the added resistivity at 1e20 per cm³ changes by 3.4% without the finest mesh of wavevectors, by relaxation times, and by 1.3% if the second neighbours' own force constants come from the strain alone.", "One of the pure crystal's shear moduli can be found from its long waves in two ways, which elasticity requires to agree. As speeds of sound, they differ by 8% in r²SCAN, probably from errors in the supercell's most distant force constants. ", "The pure crystal's own force constants and scattering rates were calculated once beforehand, in 1,291 core-hours, which the runs below leave out."]}, "run_times": ["r²SCAN relaxation in VASP (90 atoms): 1,661 s on 16 vCPUs (AMD EPYC).", "r²SCAN force constants in VASP, 9 runs (90 atoms): 1,476 to 2,452 s each on 16 vCPUs (AMD EPYC, Intel Xeon).", "the change in the force constants, and the supercell's stability, 4 runs: 2 to 3 s each on 4 vCPUs (AMD EPYC, Intel Xeon).", "r²SCAN relaxation in VASP, 2 runs (160 atoms): 663 to 1,536 s each on 32 vCPUs (Intel Xeon).", "r²SCAN force constants in VASP, 12 runs (160 atoms): 2,057 to 4,642 s each on 32 vCPUs (AMD EPYC, Intel Xeon).", "the T-matrix, and the Boltzmann equation in phono3py, 3 runs: 111 to 140 s each on 16 vCPUs (Intel Xeon).", "the scattering's phase shifts, for any resonances, 3 runs: 59 to 92 s each on 16 vCPUs (AMD EPYC).", "HSE06 relaxation in VASP (90 atoms): 1,987 s on 32 vCPUs (AMD EPYC).", "HSE06 force constants in VASP, 12 runs (90 atoms): 2,377 to 5,961 s each on 32 vCPUs (AMD EPYC, Intel Xeon).", "PBEsol relaxation in VASP (90 atoms): 394 s on 16 vCPUs (AMD EPYC).", "PBEsol force constants in VASP, 2 runs (90 atoms): 3,258 to 4,097 s each on 16 vCPUs (AMD EPYC, Intel Xeon)."]}